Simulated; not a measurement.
{"formula": "Sc2SnTe4", "space_group": "C2/m", "property": "lattice thermal conductivity", "of": {"temperature_K": 300}, "method": {"name": "the phonons' Boltzmann equation with three-phonon, four-phonon and isotope scattering but none by electrons, and wave-like tunnelling between branches, on forces from r²SCAN+rVV10", "program": "The DFT code, phono3py 4.13 and FourPhonon 1.3, with our own scripts for the force constants", "known_error": "In our test of r²SCAN near 300 K on 44 crystals that are bonded in three dimensions, it lay typically 13% above single crystals' measured values and 50% above polycrystals', and one in ten was off by a factor of 2. None of those was a metal or a magnet, or held hydrogen."}, "notes": ["The crystal is taken as perfectly ordered, and any mixing of its elements on one kind of site, as in a solid solution, would usually lower the conductivity, and greatly if their masses differ widely.", "The conductivity is a mean over directions, for the perfect lattice as it is at 0 K, whether or not that survives to this temperature.", "The force constants were fitted to the forces in 206 randomly displaced supercells, without the long-range forces of Born charges, which need a gap.", "The strongest bonds set the cubic forces' share, which says little of a loosely held atom.", "The carriers' medians are weighted by the heat that each mode carries, and that of the free path needn't be the product of the other two. These medians follow whichever modes still carry the heat, so more scattering can raise them.", "Branches are counted from the lowest at each wavevector.", "The phonons' mesh has 1,530 wavevectors, and a listed mode's share of the heat is that of all its equivalent wavevectors together. The modes nearest Γ also stand for the longer waves that the mesh misses, so their shares, and those of the lowest frequencies, depend on the mesh.", "Tunnelling between branches is in the conductivity, and is left out of the shares of the heat and of the medians.", "An element's sites are numbered in the order in which the structure lists them.", "The heat capacity and the diffusivity too are the vibrations' alone.", "The supercells' electrons are smeared by 0.2 eV, which weakens any anomaly that comes from the Fermi surface.", "Wavevectors q are in the reciprocal axes of the conventional cell.", "The values leave out spin–orbit coupling."], "caution": "The crystal's structure or ground state is in some doubt; see the notes after the results.", "structure": {"cell": {"a": 16.125, "b": 4.199, "c": 7.226, "beta": 114.55}, "sites": [["Sc", "4i", 0.259, 0, 0.278], ["Sn", "2a", 0, 0, 0], ["Te", "4i", 0.129, 0, 0.4681], ["Te", "4i", 0.3565, 0, 0.0145]], "relaxed_in": "r²SCAN+rVV10", "starting_structure": "a calculated one from the Alexandria database"}, "values": {"conductivity_W_per_m_K": 1.4, "conductivity_by_axis_W_per_m_K": {"a": 1.1, "b": 1.8, "c": 1.3}, "isotopically_pure_conductivity_W_per_m_K": 1.4, "conductivity_in_100_nm_grains_W_per_m_K": 1.1, "conductivity_by_axis_within_one_100_nm_grain_W_per_m_K": {"a": 0.82, "b": 1.4, "c": 0.9}, "frequency_below_which_heat_is_carried_in_100_nm_grains_cm-1": {"50%": 41, "90%": 99}, "percent_of_heat_by_the_lowest_three_branches_in_100_nm_grains": 65, "lattice_thermal_diffusivity_mm2_per_s": 1.1, "isochoric_heat_capacity_MJ_per_m3_K": 1.26, "heat_carriers": {"median_free_path_nm": 16, "median_speed_km_per_s": 1.6, "median_lifetime_ps": 9.8, "percent_of_heat_capacity_that_carries_half_the_heat": 1.4}, "frequency_below_which_heat_is_carried_cm-1": {"50%": 34, "90%": 90}, "percent_of_heat_by_frequency_cm-1": {"0 to 20": 26, "20 to 40": 35, "40 to 60": 17, "60 to 80": 10, "80 to 100": 6, "100 to 120": 2, "120 to 140": 0, "140 to 160": 0, "160 to 180": 1, "over 180": 4}, "percent_of_heat_by_branch": {"1": 21, "2": 27, "3": 25, "4": 4, "5": 4, "6": 3, "7 to 21": 15}, "modes_that_carry_the_most_heat": [{"branch": 3, "at": "q = (0, 1/17, 0)", "equivalent_wavevectors": 2, "frequency_cm-1": 17, "speed_km_per_s": 3.6, "lifetime_ps": 62, "percent_of_heat": 2.7}, {"branch": 2, "at": "q = (1/5, 0, −1/9)", "equivalent_wavevectors": 2, "frequency_cm-1": 11, "speed_km_per_s": 1.8, "lifetime_ps": 160, "percent_of_heat": 2.1}, {"branch": 2, "at": "q = (1/5, 1/17, −1/9)", "equivalent_wavevectors": 4, "frequency_cm-1": 14, "speed_km_per_s": 1.9, "lifetime_ps": 73, "percent_of_heat": 1.6}, {"branch": 3, "at": "q = (0, 0, 1/9)", "equivalent_wavevectors": 2, "frequency_cm-1": 20, "speed_km_per_s": 3.4, "lifetime_ps": 35, "percent_of_heat": 1.6}, {"branch": 3, "at": "q = (1/5, 0, −1/9)", "equivalent_wavevectors": 2, "frequency_cm-1": 19, "speed_km_per_s": 3.3, "lifetime_ps": 36, "percent_of_heat": 1.5}, {"branch": 2, "at": "q = (0, 1/17, 0)", "equivalent_wavevectors": 2, "frequency_cm-1": 10, "speed_km_per_s": 2.1, "lifetime_ps": 92, "percent_of_heat": 1.4}, {"branch": 3, "at": "q = (1/5, 1/17, −1/9)", "equivalent_wavevectors": 4, "frequency_cm-1": 25, "speed_km_per_s": 3.3, "lifetime_ps": 22, "percent_of_heat": 1.4}, {"branch": 2, "at": "q = (1/5, 1/17, 0)", "equivalent_wavevectors": 4, "frequency_cm-1": 13, "speed_km_per_s": 2.0, "lifetime_ps": 63, "percent_of_heat": 1.4}], "heat_capacity_weighted_anharmonic_linewidth_percent_of_frequency": 2.9, "cubic_forces_at_classical_thermal_displacements_percent_of_harmonic": 22, "four_phonon_percent_of_heat_carrying_phonons_scattering": 9, "tunnelling_percent_of_conductivity": 8}, "ground_state": {"method": "r²SCAN+rVV10", "program": "dft", "energy_above_hull_meV_per_atom": 44, "magnetic_order": "none"}, "notes_on_the_results": {"notes": ["In r²SCAN+rVV10 the crystal has no gap, or one of under 0.1 eV. Heat that electrons carry, which is most of a good metal's, is left out, and so is their scattering of phonons. In our test, InAs, InSb and black phosphorus, whose calculated gaps are under 0.1 eV, came within 13% of their measured conductivities. Cu, TiC and θ-TaN came within 15% of the lattice's part in published calculations that have that scattering, but W was 4 times as high. Al was about 2 to 3.5 times as high as published even without it. TiN, HfN, TaC and NbC, which were checked for their high values, were 4 to 9 times as high as published lattice parts.", "The conductivity would be 9% higher without four-phonon scattering, and unchanged in the relaxation-time approximation.", "Our own correction for the longest sound waves, which phono3py's mesh samples poorly, gives 10% of the conductivity.", "The grains' walls are taken to scatter every phonon. The conductivity in grains includes 0.11 W/(m K) of tunnelling, which was calculated again with the walls' scattering added to the modes' widths. The values by axis within one grain include tunnelling.", "Tunnelling isn't calculated again for the mean values without four-phonon scattering and with one isotope of each element, but is held at 0.11 W/(m K).", "By the fitted force constants, the lowest optical mode at Γ is 58 cm⁻¹, moving the atoms mostly along b, with 72% of its kinetic energy on Sn and 22% on Te (22% on Te1); and the lowest mode of the waves that double the cell, at q = (0, 0, 1/2), is 23 cm⁻¹, with 70% of its kinetic energy on Te (49% on Te2 and 21% on Te1) and 21% on Sn. Under 40 cm⁻¹ the fit can be off by tens of cm⁻¹, and can hide a weak instability. A mode can be low because its atoms are heavy, so these shares needn't show which atom is held most loosely.", "A separate calculation of its harmonic spectrum, by frozen waves, found no imaginary mode at its own wavevectors.", "The remaining notes are on the crystal's structure and ground state.", "In r²SCAN+rVV10, a gap as narrow as this crystal's is often half the real one, or less."]}, "run_times": {"this_property": ["Drawing of randomly displaced supercells: 2 s on 4 vCPUs (AMD EPYC).", "r²SCAN+rVV10 single point, 158 runs: from 17 s (21 atoms, 3×3×3 k-mesh) to 3.0 min (35 atoms, 48 k-points) on 4 vCPUs, summing to 2.7 h.", "r²SCAN+rVV10 single point, 45 runs: from 8 s (21 atoms, 3×3×3 k-mesh) to 43 s (35 atoms, 24 k-points) on 16 vCPUs, summing to 16 min.", "r²SCAN+rVV10 single point, 7 runs: from 3 s (28 atoms, 3×3×3 k-mesh) to 3 s (35 atoms, 18 k-points) on one H100 GPU, summing to 23 s.", "phono3py and FourPhonon, phonon Boltzmann transport with three-phonon scattering and randomly sampled four-phonon processes, after a fit of force constants to given forces (7 atoms, 1,530 three-phonon q-points): 8.1 min on 16 vCPUs (AMD EPYC).", "Together these used 17 vCPU-hours and 23 s of an H100."]}}